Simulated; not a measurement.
{"material": "Pb on Cd₂SeTe(110)", "family": "semiconductors under one contact", "design": {"semiconductor": "Cd2SeTe", "face": "(110)", "contact": "Pb"}, "name": "Pb on Cd₂SeTe(110)", "semiconductor": "Cd2SeTe", "semiconductor_face": "(110)", "contact": "Pb", "contact_structure": "fcc", "contact_space_group": "Fm-3m", "spin": "none, so any magnetic order is left out", "terminating_element": null, "segregated_element": null, "method": "Periodic cells of alternating semiconductor and contact, each with two interfaces and its own orientation of the contact, which takes the strain. The learned potential PET-MAD chose each cell's endings and arrangement. Our DFT code then relaxed all but the semiconductor's middle in r²SCAN (PAW, 480 eV). A barrier joins r²SCAN's Fermi level to the bulk's HSE06 band edges through the electrostatic potential in that middle, with spin–orbit coupling in the valence edge. It and the interface energy are means of the cell's two interfaces. The interface energy is against the bulk semiconductor and the strained contact, whose strain energy is the learned potential's, at the chemical potentials given, and against the pure element for any added atoms. A relaxation has settled once its forces are under 0.12 eV/Å and the next step promises under 0.03 eV, or once they are under 0.35 eV/Å and two steps have gained under 0.03 eV.", "check_against_measurements": {"summary": "The calculated electron barriers were compared with 84 published values, for cleanly laid metals and a few silicides on 16 semiconductors, and their difference between two semiconductors under one contact was 0.42 eV off (root mean square), or 0.38 eV without two partly finished cases. Diamond, SiC, GaN and ZnO were then set aside, as their barriers had been 0.6 to 1.2 eV off in separate checks of changing the contact, and on the other eleven it was 0.30 eV off, against 0.58 eV for predicting none, with barriers that were 0.16 eV too low on average, and nearly 0.4 eV on ZnS, ZnTe and CdTe. The difference between two contacts on one III–V crystal was worse than predicting none, and so was that between two nitrides or other such compounds on Si or Ge. On Ge, counting a later comparison, six of the seven contacts that were calculated under 0.35 eV measure 0.49 to 0.60. The ordered alloys, InAs, GaSb, AlSb, AlP, BP, BAs, BeTe, CdSe, the polar faces of CdS, compound contacts on any of these but Si and Ge, hole barriers, interface energies and the effect of changing the face are unchecked.", "properties": {"electron barrier": {"bar": "missed, with an error in a change of 0.42 eV, against a bar of 0.40 and 1.50 for predicting no change, once two partly finished cases are counted", "least_change_taken_as_resolved": "0.45 eV"}}, "failed": {"a barrier's change between two contacts on one III–V crystal": "an error in a change of 0.22 eV, against a bar of 0.40 and 0.17 for predicting no change", "a barrier's change between two nitrides or other such compounds on Si or Ge": "an error in a change of 0.36 eV, against a bar of 0.40 and 0.26 for predicting no change"}}, "notes": ["every interface is clean and at 0 K; the search lets the outer 3 to 4 Å of each crystal mix, which for a reactive metal can take up most or all of the contact, as that may be only 11 Å thick", "the search is short and can miss the lowest arrangement, and the barriers have no image lowering or band bending", "the k-mesh is shifted to leave out the zone's centre, so states at a band's very edge aren't sampled; a negative barrier means that the Fermi level lies in the band, and its size is rough", "VASP supplied the band edges' small steps from the k-mesh to the true extrema, and the spin–orbit shift", "Cd₂SeTe is an ordered crystal, which stands for the alloy with equal parts", "a parent compound's calculated gap is 0.2 to 0.4 eV too narrow, so this crystal's is probably narrower than the real alloy's"], "caution": "Some of these results are doubtful; see the notes after them.", "electron_barrier_eV": 0.01, "hole_barrier_eV": 1.09, "hse06_band_gap_eV": 1.1, "interface_energy_J_per_m2": 0.3, "values_are": "means over the cells", "cells_without_a_result": 0, "barrier_standard_error_eV": 0.07, "barrier_standard_error_is": "from the difference between a cell's two interfaces", "chemical_potentials_against_the_elements_eV": {"Cd": -0.43, "Se": -0.87, "Te": -0.87, "Pb": 0.0}, "cells": [{"contact_face": "(110)", "contact_strains_percent": [4.0, 3.3], "area_angstrom2": 56.9, "formula": "Cd20Pb24Se15Te10", "electron_barrier_eV": -0.06, "hole_barrier_eV": 1.15, "interface_energy_J_per_m2": 0.23, "rough_electron_barriers_at_the_semiconductors_upper_and_lower_faces_from_the_field_in_its_middle_eV": [0.01, -0.12], "k_mesh": [4, 4, 1], "largest_force_eV_per_angstrom": 0.066, "relaxation_settled": true, "thickest_mixed_layer_angstrom": 3.4, "contact_atoms": 24, "contact_atoms_over_3.6_angstrom_from_the_semiconductors": 12, "structure_from_the_learned_potential": {"lattice_angstrom": [[0.0, 6.324, 0.0], [-9.002, 0.0, 0.0], [-2.193, 0.166, 39.823]], "species": ["Pb", "Pb", "Pb", "Pb", "Pb", "Pb", "Se", "Se", "Cd", "Se", "Se", "Cd", "Te", "Te", "Cd", "Cd", "Se", "Cd", "Se", "Cd", "Cd", "Te", "Cd", "Te", "Se", "Cd", "Se", "Cd", "Cd", "Te", "Cd", "Te", "Se", "Cd", "Se", "Cd", "Cd", "Te", "Cd", "Te", "Se", "Cd", "Se", "Cd", "Cd", "Cd", "Te", "Te", "Se", "Se", "Pb", "Pb", "Pb", "Pb", "Pb", "Pb", "Se", "Pb", "Pb", "Pb", "Pb", "Pb", "Pb", "Pb", "Pb", "Pb", "Pb", "Pb", "Pb"], "cartesian_positions_angstrom": [[-6.314, 0.552, -16.759], [-0.086, 4.165, -16.722], [-3.145, 2.51, -16.509], [-6.047, 3.652, -15.307], [-4.459, 6.266, -13.707], [0.037, 6.26, -13.8], [-2.18, 1.796, -13.612], [-6.734, 1.627, -13.234], [-2.222, 3.244, -11.353], [-4.472, 4.757, -11.228], [-0.004, 4.802, -11.276], [-6.76, 3.329, -11.135], [-2.238, 1.611, -9.072], [-6.737, 1.57, -8.971], [-0.006, 6.233, -8.961], [-4.465, 6.226, -8.953], [-4.488, 4.733, -6.75], [-6.748, 3.278, -6.722], [-0.005, 4.736, -6.757], [-2.244, 3.244, -6.756], [-4.501, 6.213, -4.5], [-6.751, 1.58, -4.5], [0.0, 6.213, -4.5], [-2.25, 1.58, -4.5], [-4.501, 4.744, -2.25], [-6.751, 3.273, -2.25], [0.0, 4.744, -2.25], [-2.25, 3.273, -2.25], [-4.501, 6.213, 0.0], [-6.751, 1.58, 0.0], [0.0, 6.213, 0.0], [-2.25, 1.58, 0.0], [-4.501, 4.744, 2.25], [-6.751, 3.273, 2.25], [0.0, 4.744, 2.25], [-2.25, 3.273, 2.25], [-4.501, 6.213, 4.5], [-6.751, 1.58, 4.5], [0.0, 6.213, 4.5], [-2.25, 1.58, 4.5], [-4.507, 4.697, 6.707], [-6.758, 3.226, 6.776], [-0.005, 4.7, 6.713], [-2.254, 3.228, 6.774], [-8.982, -0.114, 8.879], [-4.531, 6.228, 8.856], [-2.25, 1.564, 9.074], [-6.765, 1.615, 9.112], [-8.965, 4.766, 11.14], [-4.575, 4.659, 11.06], [-2.245, 3.058, 11.754], [-6.756, 3.038, 11.866], [-0.994, 0.133, 13.361], [-4.237, 0.457, 13.04], [-6.28, 5.267, 14.965], [-0.145, 3.296, 14.799], [-2.96, 2.405, 15.32], [0.204, 0.185, 16.452], [-5.86, 2.16, 16.215], [-3.075, 5.26, 15.786], [0.355, 3.451, 18.022], [-5.593, -0.752, 18.268], [-2.581, 1.359, 18.409], [0.479, 0.412, 19.83], [-5.55, 2.406, 19.629], [-2.529, 4.475, 19.843], [0.534, 3.612, 21.313], [-5.637, -0.478, 21.839], [-2.566, 1.168, 21.775]]}, "structure_relaxed_in_r2scan": {"lattice_angstrom": [[0.0, 6.324, 0.0], [-9.002, 0.0, 0.0], [-2.133, 0.28, 39.776]], "species": ["Pb", "Pb", "Pb", "Pb", "Pb", "Pb", "Se", "Se", "Cd", "Se", "Se", "Cd", "Te", "Te", "Cd", "Cd", "Se", "Cd", "Se", "Cd", "Cd", "Te", "Cd", "Te", "Se", "Cd", "Se", "Cd", "Cd", "Te", "Cd", "Te", "Se", "Cd", "Se", "Cd", "Cd", "Te", "Cd", "Te", "Se", "Cd", "Se", "Cd", "Cd", "Cd", "Te", "Te", "Se", "Se", "Pb", "Pb", "Pb", "Pb", "Pb", "Pb", "Se", "Pb", "Pb", "Pb", "Pb", "Pb", "Pb", "Pb", "Pb", "Pb", "Pb", "Pb", "Pb"], "cartesian_positions_angstrom": [[-6.297, 0.569, -16.818], [-0.011, 4.056, -16.588], [-3.075, 2.463, -16.526], [-6.053, 3.685, -15.321], [-4.437, 6.309, -13.704], [-0.012, 6.29, -13.776], [-2.167, 1.902, -13.616], [-6.742, 1.597, -13.238], [-2.237, 3.278, -11.345], [-4.499, 4.757, -11.22], [-0.003, 4.789, -11.239], [-6.766, 3.304, -11.176], [-2.25, 1.601, -9.065], [-6.751, 1.57, -8.961], [-0.012, 6.219, -8.972], [-4.487, 6.216, -8.971], [-4.491, 4.736, -6.739], [-6.751, 3.289, -6.737], [-0.01, 4.736, -6.74], [-2.251, 3.251, -6.773], [-4.501, 6.213, -4.5], [-6.751, 1.58, -4.5], [0.0, 6.213, -4.5], [-2.25, 1.58, -4.5], [-4.501, 4.744, -2.25], [-6.751, 3.273, -2.25], [0.0, 4.744, -2.25], [-2.25, 3.273, -2.25], [-4.501, 6.213, 0.0], [-6.751, 1.58, 0.0], [0.0, 6.213, 0.0], [-2.25, 1.58, 0.0], [-4.501, 4.744, 2.25], [-6.751, 3.273, 2.25], [0.0, 4.744, 2.25], [-2.25, 3.273, 2.25], [-4.501, 6.213, 4.5], [-6.751, 1.58, 4.5], [0.0, 6.213, 4.5], [-2.25, 1.58, 4.5], [-4.487, 4.683, 6.688], [-6.736, 3.225, 6.807], [0.005, 4.668, 6.668], [-2.247, 3.2, 6.824], [-8.968, -0.104, 8.814], [-4.502, 6.174, 8.882], [-2.239, 1.539, 9.112], [-6.728, 1.58, 9.11], [-8.9, 4.631, 10.964], [-4.535, 4.569, 11.047], [-2.221, 3.055, 11.859], [-6.746, 2.959, 11.895], [-0.641, -0.066, 13.284], [-4.03, 0.423, 12.962], [-6.606, 5.654, 14.668], [-0.086, 3.421, 14.918], [-3.115, 2.419, 15.295], [-0.047, 0.288, 16.56], [-5.857, 2.566, 16.19], [-3.143, 5.32, 15.64], [0.173, 3.475, 18.184], [-5.753, -0.423, 17.865], [-2.685, 1.313, 18.599], [0.519, 0.48, 19.718], [-5.544, 2.966, 19.426], [-2.427, 4.408, 20.039], [0.681, 3.742, 21.354], [-5.707, -0.556, 21.614], [-2.561, 1.085, 21.779]]}}, {"contact_face": "(111)", "contact_strains_percent": [3.3, 1.9], "area_angstrom2": 113.9, "formula": "Cd38Pb46Se26Te20", "electron_barrier_eV": 0.06, "hole_barrier_eV": 1.04, "interface_energy_J_per_m2": 0.28, "rough_electron_barriers_at_the_semiconductors_upper_and_lower_faces_from_the_field_in_its_middle_eV": [0.15, -0.03], "k_mesh": [4, 2, 1], "largest_force_eV_per_angstrom": 0.081, "relaxation_settled": true, "thickest_mixed_layer_angstrom": 1.9, "contact_atoms": 46, "contact_atoms_over_3.6_angstrom_from_the_semiconductors": 31, "structure_from_the_learned_potential": {"lattice_angstrom": [[0.0, 6.324, 0.0], [-18.003, 0.0, 0.0], [-8.144, 0.483, 37.672]], "species": ["Pb", "Pb", "Pb", "Pb", "Pb", "Pb", "Pb", "Pb", "Pb", "Pb", "Pb", "Pb", "Pb", "Pb", "Pb", "Pb", "Se", "Se", "Se", "Se", "Te", "Te", "Te", "Te", "Cd", "Cd", "Cd", "Cd", "Se", "Cd", "Se", "Cd", "Se", "Cd", "Se", "Cd", "Cd", "Te", "Cd", "Te", "Cd", "Te", "Cd", "Te", "Se", "Cd", "Se", "Cd", "Se", "Cd", "Se", "Cd", "Cd", "Te", "Cd", "Te", "Cd", "Te", "Cd", "Te", "Se", "Cd", "Se", "Cd", "Se", "Cd", "Se", "Cd", "Cd", "Te", "Cd", "Te", "Cd", "Te", "Cd", "Te", "Se", "Cd", "Se", "Cd", "Se", "Cd", "Se", "Cd", "Cd", "Cd", "Cd", "Cd", "Te", "Te", "Te", "Te", "Se", "Cd", "Se", "Se", "Se", "Cd", "Pb", "Pb", "Pb", "Se", "Pb", "Pb", "Se", "Pb", "Pb", "Pb", "Pb", "Pb", "Pb", "Pb", "Pb", "Pb", "Pb", "Pb", "Pb", "Pb", "Pb", "Pb", "Pb", "Pb", "Pb", "Pb", "Pb", "Pb", "Pb", "Pb", "Pb", "Pb"], "cartesian_positions_angstrom": [[-10.712, 2.112, -15.493], [-12.521, 4.782, -15.5], [-8.497, 4.714, -15.105], [0.217, 1.92, -14.97], [-3.42, 1.908, -14.882], [-1.568, 5.222, -14.89], [-14.36, 2.053, -15.232], [-6.863, 1.768, -14.925], [-16.086, 5.037, -15.12], [-4.995, 5.031, -14.775], [-12.597, 0.363, -13.049], [-9.281, 0.509, -12.898], [-11.277, 3.24, -11.752], [-2.236, 3.11, -11.741], [-6.619, 3.085, -11.676], [-15.896, 3.085, -11.771], [-4.412, 4.87, -11.319], [-0.044, 4.863, -11.346], [-8.853, 4.692, -10.988], [-13.673, 4.751, -11.094], [-11.263, 1.596, -9.125], [-2.232, 1.596, -9.066], [-15.815, 1.612, -9.066], [-6.687, 1.577, -9.021], [-4.442, 6.158, -8.97], [-0.016, 6.139, -8.998], [-8.975, -0.054, -8.801], [-13.556, -0.062, -8.86], [-13.512, 4.708, -6.721], [-15.783, 3.252, -6.756], [-9.01, 4.689, -6.695], [-11.271, 3.218, -6.783], [-4.478, 4.722, -6.736], [-6.72, 3.264, -6.743], [-0.013, 4.732, -6.742], [-2.239, 3.232, -6.762], [-13.502, 6.213, -4.5], [-15.753, 1.58, -4.5], [-9.002, 6.213, -4.5], [-11.252, 1.58, -4.5], [-4.501, 6.213, -4.5], [-6.751, 1.58, -4.5], [0.0, 6.213, -4.5], [-2.25, 1.58, -4.5], [-13.502, 4.744, -2.25], [-15.753, 3.273, -2.25], [-9.002, 4.744, -2.25], [-11.252, 3.273, -2.25], [-4.501, 4.744, -2.25], [-6.751, 3.273, -2.25], [0.0, 4.744, -2.25], [-2.25, 3.273, -2.25], [-13.502, 6.213, 0.0], [-15.753, 1.58, 0.0], [-9.002, 6.213, 0.0], [-11.252, 1.58, 0.0], [-4.501, 6.213, 0.0], [-6.751, 1.58, 0.0], [0.0, 6.213, 0.0], [-2.25, 1.58, 0.0], [-13.502, 4.744, 2.25], [-15.753, 3.273, 2.25], [-9.002, 4.744, 2.25], [-11.252, 3.273, 2.25], [-4.501, 4.744, 2.25], [-6.751, 3.273, 2.25], [0.0, 4.744, 2.25], [-2.25, 3.273, 2.25], [-13.502, 6.213, 4.5], [-15.753, 1.58, 4.5], [-9.002, 6.213, 4.5], [-11.252, 1.58, 4.5], [-4.501, 6.213, 4.5], [-6.751, 1.58, 4.5], [0.0, 6.213, 4.5], [-2.25, 1.58, 4.5], [-13.508, 4.743, 6.758], [-15.725, 3.233, 6.773], [-9.009, 4.688, 6.701], [-11.293, 3.232, 6.78], [-4.51, 4.721, 6.706], [-6.748, 3.231, 6.781], [0.003, 4.694, 6.712], [-2.26, 3.25, 6.764], [-8.946, -0.029, 8.797], [-0.018, 6.238, 8.867], [-4.524, 6.234, 8.882], [-13.49, 6.126, 9.058], [-11.264, 1.542, 9.042], [-15.731, 1.53, 9.027], [-2.263, 1.612, 9.068], [-6.735, 1.659, 9.132], [-4.56, 4.598, 11.022], [-11.158, 3.287, 11.221], [-9.041, 4.964, 11.12], [-13.506, 4.604, 11.269], [-17.971, 4.938, 11.194], [-15.868, 3.249, 11.215], [-2.207, 3.151, 11.745], [-6.98, 3.123, 11.912], [-4.367, 0.494, 12.964], [-10.08, 2.298, 13.535], [-9.921, 5.802, 13.835], [-13.276, 5.249, 14.19], [-16.432, 2.318, 13.691], [-16.784, 5.768, 13.891], [-13.615, 2.055, 14.144], [-4.402, 3.29, 14.83], [-6.715, 5.55, 14.62], [-2.019, 5.502, 14.585], [-6.734, 3.282, 17.092], [-4.34, 0.436, 16.631], [-15.053, 0.203, 17.015], [-0.526, 0.559, 17.042], [-8.244, 0.227, 17.203], [-10.035, 3.001, 16.344], [-13.273, 3.201, 17.163], [-16.704, 3.388, 16.874], [-11.6, 0.032, 17.147], [-2.199, 3.518, 17.225], [-0.374, 4.829, 19.708], [-16.702, 1.519, 19.912], [-4.568, 4.561, 19.524], [-2.68, 1.26, 19.778], [-8.072, 4.475, 20.003], [-6.223, 1.275, 19.886], [-11.457, 4.525, 20.072], [-9.796, 1.413, 20.078], [-14.927, 4.592, 19.843], [-13.24, 1.297, 19.97]]}, "structure_relaxed_in_r2scan": {"lattice_angstrom": [[0.0, 6.324, 0.0], [-18.003, 0.0, 0.0], [-8.136, 0.528, 37.662]], "species": ["Pb", "Pb", "Pb", "Pb", "Pb", "Pb", "Pb", "Pb", "Pb", "Pb", "Pb", "Pb", "Pb", "Pb", "Pb", "Pb", "Se", "Se", "Se", "Se", "Te", "Te", "Te", "Te", "Cd", "Cd", "Cd", "Cd", "Se", "Cd", "Se", "Cd", "Se", "Cd", "Se", "Cd", "Cd", "Te", "Cd", "Te", "Cd", "Te", "Cd", "Te", "Se", "Cd", "Se", "Cd", "Se", "Cd", "Se", "Cd", "Cd", "Te", "Cd", "Te", "Cd", "Te", "Cd", "Te", "Se", "Cd", "Se", "Cd", "Se", "Cd", "Se", "Cd", "Cd", "Te", "Cd", "Te", "Cd", "Te", "Cd", "Te", "Se", "Cd", "Se", "Cd", "Se", "Cd", "Se", "Cd", "Cd", "Cd", "Cd", "Cd", "Te", "Te", "Te", "Te", "Se", "Cd", "Se", "Se", "Se", "Cd", "Pb", "Pb", "Pb", "Se", "Pb", "Pb", "Se", "Pb", "Pb", "Pb", "Pb", "Pb", "Pb", "Pb", "Pb", "Pb", "Pb", "Pb", "Pb", "Pb", "Pb", "Pb", "Pb", "Pb", "Pb", "Pb", "Pb", "Pb", "Pb", "Pb", "Pb", "Pb"], "cartesian_positions_angstrom": [[-10.958, 2.019, -15.587], [-12.588, 4.91, -15.383], [-8.295, 4.811, -15.041], [0.203, 1.784, -15.026], [-3.455, 1.772, -14.896], [-1.668, 5.198, -14.935], [-14.268, 1.996, -15.255], [-6.785, 1.544, -14.966], [-16.244, 5.027, -15.102], [-5.0, 4.988, -14.545], [-12.64, 0.435, -12.878], [-9.364, 0.456, -12.836], [-11.194, 3.279, -11.784], [-2.192, 3.105, -11.765], [-6.708, 3.074, -11.725], [-15.835, 3.117, -11.826], [-4.44, 4.819, -11.345], [0.008, 4.881, -11.366], [-8.881, 4.743, -10.878], [-13.592, 4.741, -11.038], [-11.261, 1.63, -9.102], [-2.225, 1.574, -9.078], [-15.791, 1.617, -9.104], [-6.69, 1.578, -9.029], [-4.453, 6.147, -9.01], [0.009, 6.128, -9.016], [-8.995, -0.002, -8.705], [-13.534, -0.049, -8.829], [-13.522, 4.706, -6.694], [-15.787, 3.239, -6.792], [-8.994, 4.671, -6.653], [-11.275, 3.241, -6.786], [-4.464, 4.732, -6.741], [-6.693, 3.265, -6.767], [-0.007, 4.73, -6.738], [-2.234, 3.228, -6.792], [-13.502, 6.213, -4.5], [-15.753, 1.58, -4.5], [-9.002, 6.213, -4.5], [-11.252, 1.58, -4.5], [-4.501, 6.213, -4.5], [-6.751, 1.58, -4.5], [0.0, 6.213, -4.5], [-2.25, 1.58, -4.5], [-13.502, 4.744, -2.25], [-15.753, 3.273, -2.25], [-9.002, 4.744, -2.25], [-11.252, 3.273, -2.25], [-4.501, 4.744, -2.25], [-6.751, 3.273, -2.25], [0.0, 4.744, -2.25], [-2.25, 3.273, -2.25], [-13.502, 6.213, 0.0], [-15.753, 1.58, 0.0], [-9.002, 6.213, 0.0], [-11.252, 1.58, 0.0], [-4.501, 6.213, 0.0], [-6.751, 1.58, 0.0], [0.0, 6.213, 0.0], [-2.25, 1.58, 0.0], [-13.502, 4.744, 2.25], [-15.753, 3.273, 2.25], [-9.002, 4.744, 2.25], [-11.252, 3.273, 2.25], [-4.501, 4.744, 2.25], [-6.751, 3.273, 2.25], [0.0, 4.744, 2.25], [-2.25, 3.273, 2.25], [-13.502, 6.213, 4.5], [-15.753, 1.58, 4.5], [-9.002, 6.213, 4.5], [-11.252, 1.58, 4.5], [-4.501, 6.213, 4.5], [-6.751, 1.58, 4.5], [0.0, 6.213, 4.5], [-2.25, 1.58, 4.5], [-13.497, 4.735, 6.732], [-15.721, 3.252, 6.773], [-9.009, 4.69, 6.687], [-11.285, 3.231, 6.802], [-4.515, 4.733, 6.699], [-6.744, 3.233, 6.804], [0.005, 4.692, 6.688], [-2.27, 3.273, 6.763], [-8.915, 0.024, 8.747], [-0.041, 6.26, 8.827], [-4.527, 6.215, 8.915], [-13.486, 6.072, 9.057], [-11.281, 1.54, 9.063], [-15.717, 1.505, 8.979], [-2.277, 1.623, 9.046], [-6.716, 1.686, 9.161], [-4.525, 4.542, 10.996], [-11.237, 3.312, 11.255], [-9.111, 4.958, 11.023], [-13.56, 4.634, 11.284], [-17.962, 4.911, 11.114], [-15.866, 3.21, 11.173], [-2.136, 3.121, 11.743], [-7.149, 3.17, 11.995], [-4.145, 0.198, 13.114], [-9.954, 2.468, 13.6], [-9.921, 5.824, 13.765], [-13.137, 5.256, 14.396], [-16.518, 2.342, 13.654], [-16.584, 5.709, 13.715], [-13.688, 2.076, 14.028], [-4.374, 3.283, 14.804], [-6.717, 5.539, 14.559], [-1.686, 5.241, 14.644], [-6.688, 3.325, 17.124], [-4.163, 0.061, 16.557], [-14.992, 0.226, 16.946], [-0.577, 0.582, 17.123], [-8.2, 0.222, 17.148], [-9.94, 3.107, 16.471], [-13.47, 3.317, 17.06], [-16.915, 3.649, 17.038], [-11.497, -0.177, 17.186], [-2.244, 3.532, 17.336], [-0.31, 4.846, 19.841], [-16.719, 1.479, 20.027], [-4.64, 4.572, 19.603], [-2.861, 1.158, 19.763], [-8.096, 4.484, 19.967], [-6.353, 1.279, 19.906], [-11.525, 4.583, 20.079], [-9.882, 1.427, 20.034], [-14.957, 4.611, 19.834], [-13.183, 1.427, 19.896]]}}, {"contact_face": "(111)", "contact_strains_percent": [3.3, -4.5], "area_angstrom2": 85.4, "formula": "Cd29Pb35Se19Te15", "electron_barrier_eV": 0.08, "hole_barrier_eV": 1.02, "interface_energy_J_per_m2": 0.33, "k_mesh": [4, 2, 1], "largest_force_eV_per_angstrom": 0.073, "relaxation_settled": true, "thickest_mixed_layer_angstrom": 1.1, "contact_atoms": 35, "contact_atoms_over_3.6_angstrom_from_the_semiconductors": 23, "structure_from_the_learned_potential": {"lattice_angstrom": [[0.0, 6.324, 0.0], [-13.502, 0.0, 0.0], [5.665, -1.375, 37.037]], "species": ["Pb", "Pb", "Pb", "Pb", "Pb", "Pb", "Pb", "Pb", "Pb", "Pb", "Se", "Pb", "Pb", "Cd", "Se", "Se", "Cd", "Se", "Te", "Te", "Te", "Cd", "Cd", "Cd", "Se", "Cd", "Se", "Cd", "Se", "Cd", "Cd", "Te", "Cd", "Te", "Cd", "Te", "Se", "Cd", "Se", "Cd", "Se", "Cd", "Cd", "Te", "Cd", "Te", "Cd", "Te", "Se", "Cd", "Se", "Cd", "Se", "Cd", "Cd", "Te", "Cd", "Te", "Cd", "Te", "Se", "Cd", "Se", "Cd", "Se", "Cd", "Cd", "Cd", "Cd", "Te", "Te", "Te", "Se", "Se", "Se", "Pb", "Pb", "Pb", "Pb", "Pb", "Pb", "Pb", "Pb", "Pb", "Pb", "Pb", "Pb", "Pb", "Pb", "Pb", "Pb", "Pb", "Pb", "Pb", "Pb", "Pb", "Pb", "Pb"], "cartesian_positions_angstrom": [[-8.074, 2.66, -15.942], [-9.576, 5.676, -15.852], [-4.777, 2.887, -15.736], [-1.353, 2.853, -15.666], [-12.925, 5.757, -15.804], [-2.829, 5.881, -15.578], [-6.185, 5.965, -15.469], [-11.425, 2.6, -15.692], [-4.182, 0.8, -12.963], [-0.723, 0.628, -13.054], [-11.338, 1.591, -13.016], [-8.717, 0.565, -13.027], [-6.634, 3.095, -11.9], [-2.248, 3.006, -11.482], [-4.339, 4.781, -11.262], [-0.158, 4.748, -11.203], [-11.34, 3.461, -11.152], [-9.006, 4.756, -11.159], [-6.71, 1.624, -9.186], [-2.271, 1.589, -9.002], [-11.278, 1.593, -8.998], [-0.038, 6.2, -8.932], [-4.484, 6.173, -8.951], [-8.988, 6.268, -8.918], [-8.982, 4.729, -6.745], [-11.245, 3.26, -6.739], [-4.526, 4.717, -6.735], [-6.754, 3.209, -6.804], [0.001, 4.722, -6.72], [-2.256, 3.268, -6.741], [-9.002, 6.213, -4.5], [-11.252, 1.58, -4.5], [-4.501, 6.213, -4.5], [-6.751, 1.58, -4.5], [0.0, 6.213, -4.5], [-2.25, 1.58, -4.5], [-9.002, 4.744, -2.25], [-11.252, 3.273, -2.25], [-4.501, 4.744, -2.25], [-6.751, 3.273, -2.25], [0.0, 4.744, -2.25], [-2.25, 3.273, -2.25], [-9.002, 6.213, 0.0], [-11.252, 1.58, 0.0], [-4.501, 6.213, 0.0], [-6.751, 1.58, 0.0], [0.0, 6.213, 0.0], [-2.25, 1.58, 0.0], [-9.002, 4.744, 2.25], [-11.252, 3.273, 2.25], [-4.501, 4.744, 2.25], [-6.751, 3.273, 2.25], [0.0, 4.744, 2.25], [-2.25, 3.273, 2.25], [-9.002, 6.213, 4.5], [-11.252, 1.58, 4.5], [-4.501, 6.213, 4.5], [-6.751, 1.58, 4.5], [0.0, 6.213, 4.5], [-2.25, 1.58, 4.5], [-9.006, 4.729, 6.722], [-11.222, 3.219, 6.803], [-4.531, 4.674, 6.668], [-6.789, 3.191, 6.842], [-0.007, 4.637, 6.646], [-2.296, 3.215, 6.805], [-13.437, -0.048, 8.667], [-4.483, -0.014, 8.737], [-8.959, -0.016, 8.879], [-2.191, 1.601, 9.119], [-11.261, 1.662, 9.173], [-6.708, 1.63, 9.222], [-8.932, 4.447, 10.833], [-4.321, 4.601, 10.845], [-13.286, 4.952, 11.087], [-12.865, 2.247, 11.865], [-2.99, 2.213, 12.173], [-6.265, 1.775, 12.471], [-6.645, 4.961, 12.447], [-10.885, 5.29, 12.688], [-2.201, 5.405, 12.596], [-9.673, 2.138, 12.87], [-9.113, 3.797, 15.621], [-4.158, 0.552, 15.361], [-7.562, 0.599, 15.512], [-2.337, 3.609, 15.384], [-5.715, 3.665, 15.478], [-12.49, 3.673, 15.427], [-0.722, 0.577, 15.581], [-10.908, 0.643, 15.796], [-12.634, 5.661, 18.588], [-10.871, 2.574, 18.482], [-2.48, 5.621, 18.331], [-0.735, 2.5, 18.406], [-5.836, 5.709, 18.252], [-4.112, 2.432, 18.244], [-9.205, 5.782, 18.634], [-7.497, 2.531, 18.375]]}, "structure_relaxed_in_r2scan": {"lattice_angstrom": [[0.0, 6.324, 0.0], [-13.502, 0.0, 0.0], [5.561, -1.331, 37.169]], "species": ["Pb", "Pb", "Pb", "Pb", "Pb", "Pb", "Pb", "Pb", "Pb", "Pb", "Se", "Pb", "Pb", "Cd", "Se", "Se", "Cd", "Se", "Te", "Te", "Te", "Cd", "Cd", "Cd", "Se", "Cd", "Se", "Cd", "Se", "Cd", "Cd", "Te", "Cd", "Te", "Cd", "Te", "Se", "Cd", "Se", "Cd", "Se", "Cd", "Cd", "Te", "Cd", "Te", "Cd", "Te", "Se", "Cd", "Se", "Cd", "Se", "Cd", "Cd", "Te", "Cd", "Te", "Cd", "Te", "Se", "Cd", "Se", "Cd", "Se", "Cd", "Cd", "Cd", "Cd", "Te", "Te", "Te", "Se", "Se", "Se", "Pb", "Pb", "Pb", "Pb", "Pb", "Pb", "Pb", "Pb", "Pb", "Pb", "Pb", "Pb", "Pb", "Pb", "Pb", "Pb", "Pb", "Pb", "Pb", "Pb", "Pb", "Pb", "Pb"], "cartesian_positions_angstrom": [[-8.086, 2.664, -15.934], [-9.719, 5.702, -15.852], [-4.641, 3.133, -15.593], [-1.238, 2.788, -15.808], [-13.051, 5.8, -15.937], [-2.911, 6.104, -15.584], [-6.181, 6.21, -15.548], [-11.447, 2.524, -15.702], [-4.138, 0.888, -12.884], [-0.689, 0.636, -13.053], [-11.331, 1.534, -13.023], [-8.682, 0.504, -13.034], [-6.67, 3.019, -11.895], [-2.219, 3.036, -11.38], [-4.353, 4.756, -11.301], [-0.139, 4.746, -11.18], [-11.33, 3.445, -11.201], [-9.003, 4.721, -11.123], [-6.715, 1.604, -9.155], [-2.285, 1.543, -8.956], [-11.279, 1.581, -9.007], [-0.03, 6.184, -8.914], [-4.513, 6.116, -8.987], [-8.99, 6.253, -8.92], [-8.986, 4.725, -6.728], [-11.239, 3.252, -6.762], [-4.524, 4.713, -6.724], [-6.756, 3.222, -6.809], [0.004, 4.707, -6.7], [-2.259, 3.278, -6.749], [-9.002, 6.213, -4.5], [-11.252, 1.58, -4.5], [-4.501, 6.213, -4.5], [-6.751, 1.58, -4.5], [0.0, 6.213, -4.5], [-2.25, 1.58, -4.5], [-9.002, 4.744, -2.25], [-11.252, 3.273, -2.25], [-4.501, 4.744, -2.25], [-6.751, 3.273, -2.25], [0.0, 4.744, -2.25], [-2.25, 3.273, -2.25], [-9.002, 6.213, 0.0], [-11.252, 1.58, 0.0], [-4.501, 6.213, 0.0], [-6.751, 1.58, 0.0], [0.0, 6.213, 0.0], [-2.25, 1.58, 0.0], [-9.002, 4.744, 2.25], [-11.252, 3.273, 2.25], [-4.501, 4.744, 2.25], [-6.751, 3.273, 2.25], [0.0, 4.744, 2.25], [-2.25, 3.273, 2.25], [-9.002, 6.213, 4.5], [-11.252, 1.58, 4.5], [-4.501, 6.213, 4.5], [-6.751, 1.58, 4.5], [0.0, 6.213, 4.5], [-2.25, 1.58, 4.5], [-8.992, 4.741, 6.718], [-11.211, 3.261, 6.781], [-4.515, 4.673, 6.666], [-6.787, 3.213, 6.823], [-0.004, 4.643, 6.633], [-2.279, 3.225, 6.795], [-13.462, -0.086, 8.697], [-4.448, 0.008, 8.71], [-8.909, -0.104, 8.961], [-2.174, 1.636, 9.107], [-11.228, 1.594, 9.071], [-6.695, 1.62, 9.151], [-8.95, 4.457, 10.942], [-4.248, 4.937, 11.087], [-13.366, 4.883, 11.08], [-12.728, 2.127, 11.699], [-3.307, 2.388, 12.053], [-6.489, 1.741, 12.39], [-6.714, 4.945, 12.65], [-10.979, 5.051, 12.788], [-2.081, 5.602, 12.755], [-9.686, 1.904, 12.88], [-9.284, 3.7, 15.652], [-4.082, 0.464, 15.484], [-7.505, 0.514, 15.427], [-2.325, 3.539, 15.269], [-5.668, 3.505, 15.443], [-12.616, 3.803, 15.956], [-0.732, 0.541, 15.916], [-10.862, 0.653, 15.75], [-12.598, 5.645, 18.75], [-10.864, 2.503, 18.681], [-2.464, 5.681, 18.538], [-0.73, 2.527, 18.698], [-5.758, 5.809, 18.111], [-4.137, 2.607, 18.386], [-9.102, 5.824, 18.491], [-7.523, 2.661, 18.387]]}}, {"contact_face": "(100)", "contact_strains_percent": [3.6, -2.2], "area_angstrom2": 113.9, "formula": "Cd40Pb51Se27Te20", "electron_barrier_eV": -0.05, "hole_barrier_eV": 1.14, "interface_energy_J_per_m2": 0.38, "rough_electron_barriers_at_the_semiconductors_upper_and_lower_faces_from_the_field_in_its_middle_eV": [-0.31, 0.21], "k_mesh": [4, 2, 1], "largest_force_eV_per_angstrom": 0.069, "relaxation_settled": true, "thickest_mixed_layer_angstrom": 1.9, "contact_atoms": 51, "contact_atoms_over_3.6_angstrom_from_the_semiconductors": 33, "structure_from_the_learned_potential": {"lattice_angstrom": [[4.501, 6.324, 0.0], [-13.502, 6.324, 0.0], [1.309, 1.025, 39.467]], "species": ["Pb", "Pb", "Pb", "Pb", "Pb", "Pb", "Pb", "Pb", "Pb", "Pb", "Pb", "Pb", "Se", "Pb", "Pb", "Pb", "Cd", "Se", "Se", "Cd", "Se", "Se", "Te", "Te", "Te", "Te", "Cd", "Cd", "Cd", "Cd", "Se", "Cd", "Se", "Cd", "Se", "Cd", "Se", "Cd", "Cd", "Te", "Cd", "Te", "Cd", "Te", "Cd", "Te", "Se", "Cd", "Se", "Cd", "Se", "Cd", "Se", "Cd", "Cd", "Te", "Cd", "Te", "Cd", "Te", "Cd", "Te", "Se", "Cd", "Se", "Cd", "Se", "Cd", "Se", "Cd", "Cd", "Te", "Cd", "Te", "Cd", "Te", "Cd", "Te", "Se", "Cd", "Se", "Cd", "Se", "Cd", "Se", "Cd", "Cd", "Cd", "Cd", "Cd", "Te", "Te", "Te", "Te", "Cd", "Se", "Se", "Se", "Se", "Cd", "Pb", "Pb", "Pb", "Pb", "Pb", "Se", "Se", "Pb", "Pb", "Pb", "Pb", "Pb", "Pb", "Pb", "Pb", "Pb", "Pb", "Pb", "Pb", "Pb", "Pb", "Pb", "Pb", "Pb", "Pb", "Pb", "Pb", "Pb", "Pb", "Pb", "Pb", "Pb", "Pb", "Pb", "Pb", "Pb", "Pb", "Pb"], "cartesian_positions_angstrom": [[-5.924, 8.529, -15.791], [0.873, 7.172, -15.689], [-13.51, 6.381, -15.668], [-2.407, 7.907, -15.613], [-9.698, 9.192, -15.568], [0.405, 3.68, -15.643], [-9.96, 5.74, -15.637], [-3.081, 4.39, -15.496], [-6.478, 5.013, -15.489], [-7.521, 10.463, -13.569], [-4.574, 6.559, -13.244], [-7.925, 6.934, -13.192], [-1.865, 1.537, -13.152], [2.061, 5.053, -12.691], [-12.653, 7.242, -12.336], [-2.107, 9.148, -11.702], [-5.877, 8.858, -11.573], [-0.385, 5.304, -11.376], [-8.726, 4.678, -11.289], [-2.123, 3.34, -11.138], [-4.489, 4.638, -11.074], [-9.034, 11.207, -11.06], [-11.199, 8.004, -9.34], [-6.766, 7.899, -9.058], [-2.209, 1.578, -8.948], [-2.313, 7.898, -8.964], [-9.057, 6.185, -9.036], [-4.57, 6.165, -8.846], [0.008, 6.232, -8.93], [-13.363, 6.329, -8.716], [-9.029, 4.77, -6.762], [-6.73, 9.569, -6.768], [-4.506, 4.68, -6.67], [-6.801, 3.292, -6.728], [-9.006, 10.987, -6.686], [2.249, 3.134, -6.883], [0.045, 4.716, -6.743], [-2.212, 3.278, -6.729], [-9.002, 6.213, -4.5], [-6.751, 7.905, -4.5], [-4.501, 6.213, -4.5], [-2.25, 7.905, -4.5], [-9.002, 12.537, -4.5], [-11.252, 7.905, -4.5], [0.0, 6.213, -4.5], [-2.25, 1.58, -4.5], [-9.002, 4.744, -2.25], [-6.751, 9.598, -2.25], [-4.501, 4.744, -2.25], [-6.751, 3.273, -2.25], [-9.002, 11.068, -2.25], [2.25, 3.273, -2.25], [0.0, 4.744, -2.25], [-2.25, 3.273, -2.25], [-9.002, 6.213, 0.0], [-6.751, 7.905, 0.0], [-4.501, 6.213, 0.0], [-2.25, 7.905, 0.0], [-9.002, 12.537, 0.0], [-11.252, 7.905, 0.0], [0.0, 6.213, 0.0], [-2.25, 1.58, 0.0], [-9.002, 4.744, 2.25], [-6.751, 9.598, 2.25], [-4.501, 4.744, 2.25], [-6.751, 3.273, 2.25], [-9.002, 11.068, 2.25], [2.25, 3.273, 2.25], [0.0, 4.744, 2.25], [-2.25, 3.273, 2.25], [-9.002, 6.213, 4.5], [-6.751, 7.905, 4.5], [-4.501, 6.213, 4.5], [-2.25, 7.905, 4.5], [-9.002, 12.537, 4.5], [-11.252, 7.905, 4.5], [0.0, 6.213, 4.5], [-2.25, 1.58, 4.5], [-9.01, 4.63, 6.68], [-6.779, 9.49, 6.815], [-4.447, 4.722, 6.729], [-6.696, 3.22, 6.781], [-9.05, 10.974, 6.697], [2.171, 3.256, 6.724], [-0.029, 4.759, 6.75], [-2.237, 3.189, 6.816], [-4.351, 6.285, 8.838], [-0.001, 6.334, 8.852], [4.345, 6.087, 8.871], [-8.99, 6.04, 8.867], [-11.351, 7.806, 8.907], [-2.156, 8.157, 9.236], [-6.766, 7.874, 9.128], [-2.212, 1.787, 9.32], [0.368, 2.419, 10.941], [-4.393, 5.237, 11.33], [-0.039, 5.009, 11.204], [-9.314, 11.217, 11.287], [-9.346, 5.094, 11.36], [-4.395, 2.556, 11.28], [-4.752, 8.524, 11.597], [-9.249, 8.221, 11.583], [-2.179, 5.184, 13.16], [-7.115, 11.562, 13.119], [2.04, 4.96, 13.186], [-11.758, 8.26, 13.206], [-7.021, 8.387, 13.434], [-2.402, 1.991, 13.889], [-1.23, 8.206, 13.844], [-5.655, 5.785, 14.184], [-8.194, 3.877, 14.317], [-0.254, 3.112, 16.225], [-10.192, 8.837, 16.407], [-6.11, 11.639, 16.559], [0.283, 6.571, 16.251], [-3.43, 7.427, 16.373], [-9.666, 12.258, 16.332], [-3.727, 3.747, 16.343], [-7.064, 4.727, 17.131], [-6.817, 8.277, 16.493], [-8.277, 10.353, 18.91], [-8.835, 6.899, 18.967], [-4.822, 9.624, 18.994], [1.844, 4.568, 18.747], [-12.224, 7.482, 18.745], [-1.673, 5.13, 18.694], [2.336, 7.993, 18.707], [-5.013, 6.224, 19.106], [-1.092, 8.534, 18.75], [-10.367, 8.898, 21.433], [-6.308, 11.628, 21.525], [-6.736, 8.132, 21.528], [-0.31, 3.234, 21.444], [-9.823, 12.372, 21.466], [-3.693, 3.858, 21.301], [0.196, 6.668, 21.432], [-7.122, 4.578, 21.374], [-3.127, 7.381, 21.611]]}, "structure_relaxed_in_r2scan": {"lattice_angstrom": [[4.501, 6.324, 0.0], [-13.502, 6.324, 0.0], [1.357, 1.015, 39.371]], "species": ["Pb", "Pb", "Pb", "Pb", "Pb", "Pb", "Pb", "Pb", "Pb", "Pb", "Pb", "Pb", "Se", "Pb", "Pb", "Pb", "Cd", "Se", "Se", "Cd", "Se", "Se", "Te", "Te", "Te", "Te", "Cd", "Cd", "Cd", "Cd", "Se", "Cd", "Se", "Cd", "Se", "Cd", "Se", "Cd", "Cd", "Te", "Cd", "Te", "Cd", "Te", "Cd", "Te", "Se", "Cd", "Se", "Cd", "Se", "Cd", "Se", "Cd", "Cd", "Te", "Cd", "Te", "Cd", "Te", "Cd", "Te", "Se", "Cd", "Se", "Cd", "Se", "Cd", "Se", "Cd", "Cd", "Te", "Cd", "Te", "Cd", "Te", "Cd", "Te", "Se", "Cd", "Se", "Cd", "Se", "Cd", "Se", "Cd", "Cd", "Cd", "Cd", "Cd", "Te", "Te", "Te", "Te", "Cd", "Se", "Se", "Se", "Se", "Cd", "Pb", "Pb", "Pb", "Pb", "Pb", "Se", "Se", "Pb", "Pb", "Pb", "Pb", "Pb", "Pb", "Pb", "Pb", "Pb", "Pb", "Pb", "Pb", "Pb", "Pb", "Pb", "Pb", "Pb", "Pb", "Pb", "Pb", "Pb", "Pb", "Pb", "Pb", "Pb", "Pb", "Pb", "Pb", "Pb", "Pb", "Pb"], "cartesian_positions_angstrom": [[-5.85, 8.569, -15.787], [0.897, 7.138, -15.646], [-13.552, 6.46, -15.663], [-2.413, 7.894, -15.644], [-9.786, 9.142, -15.62], [0.41, 3.625, -15.765], [-9.823, 5.696, -15.637], [-3.148, 4.256, -15.531], [-6.468, 4.873, -15.364], [-7.625, 10.535, -13.641], [-4.534, 6.436, -13.202], [-7.906, 6.907, -13.173], [-2.015, 1.536, -13.107], [2.041, 5.021, -12.704], [-12.759, 7.33, -12.416], [-2.108, 9.166, -11.727], [-5.873, 8.863, -11.689], [-0.412, 5.284, -11.367], [-8.735, 4.681, -11.267], [-2.151, 3.332, -11.103], [-4.511, 4.61, -10.966], [-9.013, 11.267, -11.096], [-11.174, 8.012, -9.304], [-6.765, 7.951, -9.095], [-2.199, 1.552, -8.917], [-2.299, 7.903, -8.97], [-9.028, 6.192, -9.024], [-4.58, 6.216, -8.81], [-0.001, 6.215, -8.934], [-13.326, 6.328, -8.724], [-9.017, 4.771, -6.747], [-6.722, 9.575, -6.788], [-4.506, 4.686, -6.655], [-6.795, 3.294, -6.754], [-8.992, 10.998, -6.675], [2.269, 3.149, -6.888], [0.052, 4.713, -6.726], [-2.212, 3.292, -6.738], [-9.002, 6.213, -4.5], [-6.751, 7.905, -4.5], [-4.501, 6.213, -4.5], [-2.25, 7.905, -4.5], [-9.002, 12.537, -4.5], [-11.252, 7.905, -4.5], [0.0, 6.213, -4.5], [-2.25, 1.58, -4.5], [-9.002, 4.744, -2.25], [-6.751, 9.598, -2.25], [-4.501, 4.744, -2.25], [-6.751, 3.273, -2.25], [-9.002, 11.068, -2.25], [2.25, 3.273, -2.25], [0.0, 4.744, -2.25], [-2.25, 3.273, -2.25], [-9.002, 6.213, 0.0], [-6.751, 7.905, 0.0], [-4.501, 6.213, 0.0], [-2.25, 7.905, 0.0], [-9.002, 12.537, 0.0], [-11.252, 7.905, 0.0], [0.0, 6.213, 0.0], [-2.25, 1.58, 0.0], [-9.002, 4.744, 2.25], [-6.751, 9.598, 2.25], [-4.501, 4.744, 2.25], [-6.751, 3.273, 2.25], [-9.002, 11.068, 2.25], [2.25, 3.273, 2.25], [0.0, 4.744, 2.25], [-2.25, 3.273, 2.25], [-9.002, 6.213, 4.5], [-6.751, 7.905, 4.5], [-4.501, 6.213, 4.5], [-2.25, 7.905, 4.5], [-9.002, 12.537, 4.5], [-11.252, 7.905, 4.5], [0.0, 6.213, 4.5], [-2.25, 1.58, 4.5], [-9.01, 4.627, 6.667], [-6.787, 9.513, 6.816], [-4.442, 4.708, 6.7], [-6.691, 3.221, 6.799], [-9.065, 10.976, 6.693], [2.16, 3.256, 6.741], [-0.03, 4.764, 6.744], [-2.226, 3.182, 6.85], [-4.367, 6.279, 8.808], [-0.009, 6.327, 8.87], [4.306, 6.058, 8.903], [-9.014, 5.999, 8.892], [-11.376, 7.759, 8.876], [-2.174, 8.133, 9.222], [-6.784, 7.856, 9.08], [-2.229, 1.774, 9.327], [0.428, 2.404, 10.966], [-4.47, 5.25, 11.282], [-0.007, 4.978, 11.188], [-9.294, 11.295, 11.362], [-9.327, 5.117, 11.39], [-4.46, 2.568, 11.345], [-4.874, 8.536, 11.608], [-9.272, 8.29, 11.566], [-2.208, 5.211, 13.074], [-7.091, 11.604, 13.187], [2.048, 5.017, 13.296], [-11.733, 8.262, 13.223], [-7.089, 8.389, 13.432], [-2.356, 2.078, 13.879], [-1.215, 8.219, 13.966], [-5.758, 5.792, 14.162], [-8.215, 3.847, 14.339], [-0.302, 3.213, 16.298], [-10.199, 8.988, 16.465], [-6.026, 11.53, 16.645], [0.305, 6.482, 16.213], [-3.426, 7.268, 16.307], [-9.67, 12.274, 16.39], [-3.675, 3.756, 16.315], [-6.998, 4.667, 17.129], [-6.734, 8.308, 16.551], [-8.2, 10.396, 18.964], [-8.705, 6.912, 18.875], [-4.7, 9.533, 19.021], [1.898, 4.597, 18.754], [-12.142, 7.468, 18.652], [-1.604, 5.132, 18.722], [2.393, 7.959, 18.666], [-5.033, 6.258, 19.119], [-1.038, 8.444, 18.644], [-10.416, 8.874, 21.276], [-6.326, 11.664, 21.601], [-6.79, 8.226, 21.387], [-0.343, 3.169, 21.291], [-9.818, 12.364, 21.388], [-3.824, 3.808, 21.21], [0.134, 6.638, 21.401], [-7.169, 4.67, 21.266], [-3.242, 7.341, 21.643]]}}], "notes_on_the_results": {"notes": ["in cells 1, 2, 3 and 4 the two interfaces together are rich in the semiconductor's anions, as the search could choose among a face's endings and add atoms; a real contact with fewer to draw on could have another barrier", "the chemical potentials given are in the middle of the range that the two crystals allow; the search could add or remove atoms at those, as if from a reservoir, and the interface energy includes what that gained; had the two crystals been their only source, with pure elements left over, the same cells would give about 1.2 J/m², or less if those elements reacted in turn", "at electron barriers under 0.14 eV the Fermi level is inside r²SCAN's own conduction band, whose electrons may hold the barrier up", "in 3 of its 4 cells the two crystals have mixed, so the interface isn't abrupt: the barrier there is that of the mixed layer found, and not of the contact's own crystal and face, and the interface energy includes the heat of that reaction, as far as this thin cell and short search let it go"]}, "run_times": ["structure search with the learned potential PET-MAD, 6 runs (69 to 138 atoms): 408 to 754 s each on 16 vCPUs (AMD EPYC, Intel Xeon).", "r²SCAN relaxation in our DFT code, 4 runs (69 to 138 atoms): 199 to 745 s each on 16 vCPUs (AMD EPYC, Intel Xeon).", "r²SCAN single point in our DFT code (69 atoms): 279 s on 16 vCPUs (AMD EPYC).", "r²SCAN single point in our DFT code, 2 runs (130 to 138 atoms): 208 to 341 s each on 60 vCPUs (AMD EPYC, Intel Xeon).", "r²SCAN single point in our DFT code (98 atoms): 201 s on 16 vCPUs (Intel Xeon)."]}